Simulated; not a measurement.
{"formula": "Sc3ZrCu4", "space_group": "P4/mmm", "property": "surface energy and work function", "of": {"face": "(1 0 0)", "terminations": ["half a plane of Cu, with Sc3Zr at 1.62 Å beneath it as cut", "half a plane of Cu, with Sc3Zr at 1.62 Å beneath it as cut"]}, "method": {"name": "r²SCAN on a slab", "program": "dft", "known_error": "In our r²SCAN tests on four faces of Fe and Ni, work functions were 0.25 to 1.0 eV too low, and Fe's mean surface energy matched measurement; other magnets' are untested."}, "notes": ["The slab was started in the crystal's magnetic order, and no other was tried at the face.", "The surface stress is rough: in our test on one face of a metal, it went from 0.8 to 1.9 N/m with the mesh and the thickness.", "The moments are sizes, for each element's outermost atoms, however deep those lie. Each is within a sphere whose radius is about 0.4 of its atom's shortest bond, so a change in that bond at the face changes the value by that alone.", "The cut leaves half of one plane on each side, and a face that ends in a whole plane can have very different values.", "The slab's two sides end in the same planes, but their atoms may lie differently, so its energy and stress are their means, and any pair of numbers has one for each.", "The slab is bare and stoichiometric. A learned potential (PET-OMat) chose its cut and starting positions, from which r²SCAN relaxed it, with its middle held. A reconstruction may have been missed, and no other thickness was tried.", "The remaining notes are on the crystal's structure and ground state.", "r²SCAN can give a metal moments that are too large, or that the real one lacks, and can choose the wrong order."], "caution": "The crystal's structure or ground state is in some doubt; see the notes after the results.", "structure": {"cell": {"a": 3.235, "c": 13.03}, "sites": [["Sc", "1a", 0, 0, 0], ["Sc", "2g", 0, 0, 0.2481], ["Zr", "1b", 0, 0, 0.5], ["Cu", "2h", 0.5, 0.5, 0.1237], ["Cu", "2h", 0.5, 0.5, 0.3717]], "relaxed_in": "r²SCAN", "starting_structure": "a calculated one from the Alexandria database", "slab": {"atoms": 32, "thickness_A": 12.9, "surface_cell": {"a": 3.23, "b": 13.03, "gamma": 90.0}}}, "values": {"mean_surface_energy_J_per_m2": 1.75, "work_function_eV": [3.83, 3.98], "mean_tensile_surface_stress_averaged_over_directions_N_per_m": 0.9, "outer_atoms_move_out_from_slab_middle_A": [{"Cu": -0.06}, {"Cu": -0.11}], "moment_within_spheres_of_topmost_atoms_μB": [{"Zr": 0.39}, {"Zr": 0.67}], "their_moment_within_spheres_in_the_crystal_μB": [{"Zr": 0.38}, {"Zr": 0.38}]}, "ground_state": {"method": "r²SCAN", "program": "dft", "energy_above_hull_meV_per_atom": 17, "magnetic_order": "ferromagnetic", "kind_of_order_is_decided_in_this_method": false}, "notes_on_the_results": {"notes": ["Relaxing forms new Cu–Cu bonds of 2.54 Å in place of severed ones.", "The cut breaks 28.5 Sc–Cu (2.80 Å), 14.2 Cu–Cu (3.23 Å), 9.5 Zr–Cu (2.83 Å), 7.1 Sc–Sc (3.23 Å) and 2.4 Zr–Zr (3.23 Å) bonds per nm², for the two new faces together.", "Another cut of this face gives 1.76 J/m², as the mean of its two sides.", "The remaining notes are on the crystal's structure and ground state.", "The magnetic order is undecided, since the lowest states are too close to rank with confidence."]}, "run_times": {"this_property": ["The learned potential PET-OMat, first guess at the structure, which DFT may not use (8 atoms): 8 s on 4 vCPUs (AMD EPYC).", "The learned potential PET-OMat, screening and relaxations of candidate slabs, 3 runs (at most 96 atoms): from 35 s (1 face) to 3.4 min (15 faces) on 16 vCPUs (AMD EPYC), summing to 4.8 min.", "r²SCAN relaxation in a fixed cell, 5 runs (spin-polarised, cell with vacuum): from 38 s (8 atoms, 144 k-points, 4 steps) to 5.4 min (32 atoms, 36 k-points, 6 steps) on 16 vCPUs (Intel Xeon), summing to 13 min.", "r²SCAN single point, 6 runs (spin-polarised): from 15 s (8 atoms, 1,445 k-points) to 4.0 min (32 atoms, 85 k-points, cell with vacuum) on 16 vCPUs, summing to 12 min.", "r²SCAN single point, 2 runs (8 atoms, 289 k-points, spin-polarised, cell with vacuum): 1.8 to 2.5 min each on 4 vCPUs (Intel Xeon).", "Together these used 8.3 vCPU-hours.", "These runs were for 5 cuts of its faces together."]}}